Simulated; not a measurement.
{"formula": "TaNb2Au", "space_group": "P4mm", "property": "optical response and colour of a metal", "method": {"name": "r²SCAN", "program": "dft", "known_error": "In our tests on 21 metals, its reflectance near 633 nm missed the measured one by 4 percentage points in the median, but by 19 to 28 in copper, TiN and AuAl₂, and in an earlier test by 38 in VN."}, "notes": ["The spectrum is that of independent particles, without local fields or spin–orbit coupling. The free electrons' damping isn't calculated, but taken as 0.1 eV. The transitions between bands are smeared by 0.1 eV, and their lifetimes, which would smooth peaks and dips, are left out.", "A reflectance is a flat surface's at normal incidence, and the colour is that of its mirror reflection in daylight. They and ε are means over polarisations. The film is free-standing and has that mean ε, and the sunlight is AM1.5G. The sphere is far smaller than the wavelength, and a value for a range is a mean over photon energy.", "r²SCAN puts the filled d bands of Au too high, so any transitions from them begin too low, in a true metal by some tenths of an eV.", "The lowest plasmon is taken as the first energy at which ε₁ rises through zero with an ε₂ under 2, or under 5 if that zero is sharp. The strongest peak of energy loss can lie far higher. Over 8 eV ε₁ often grazes zero, so the plasmon can be many eV wide, and another zero could have counted. Its energy hasn't been tested against measurement."], "structure": {"cell": {"a": 3.376, "c": 6.242}, "sites": [["Ta", "1a", 0, 0, 0], ["Nb", "1a", 0, 0, 0.478], ["Nb", "1b", 0.5, 0.5, 0.2399], ["Au", "1b", 0.5, 0.5, 0.7416]], "relaxed_in": "r²SCAN", "starting_structure": "a calculated one from the Alexandria database"}, "values": {"unscreened_plasma_energy_of_free_electrons_eV": 4.99, "least_unscreened_plasma_energy_over_polarisations_eV": 4.81, "polarisation_of_plasmon_and_onset": "none, as they are those of the mean ε", "lowest_plasmon_eV": 14.26, "interband_onset_eV": null, "reflectance_percent": {"450 nm": 55, "550 nm": 56, "633 nm": 60, "650 nm": 61}, "permittivity_at_633_nm": {"ε1": -4.9, "ε2": 22}, "interband_ε2": {"0.5 eV": 91, "0.75 eV": 52, "1 eV": 39, "1.25 eV": 42, "1.5 eV": 32, "2 eV": 21, "3 eV": 17, "5 eV": 12}, "plasmonic_quality_−ε1/ε2_at_633_nm": 0.22, "colour_CIELAB": {"L*": 80, "a*": 1, "b*": 1, "C*": 1}, "sunlight_absorbed_by_an_opaque_piece_percent": 37, "daylight_through_a_10_nm_film_percent": 20, "width_of_hyperbolic_range_eV": 0.0, "absorption_of_a_small_sphere_in_water_um2_per_um3": {"400 to 700 nm": 13, "700 to 1350 nm": 4.0}, "mean_interband_ε2_from_800_to_2500_nm": 48}, "ground_state": {"method": "r²SCAN", "program": "dft", "energy_above_hull_meV_per_atom": 62, "magnetic_order": "none"}, "notes_on_the_results": {"notes": ["The free electrons' plasma energy is 4.99 eV (4.8 across c and 5.3 along c). The mean ε₁ first rises through zero at 2.16 eV, but with an ε₂ of 21 that is too damped to count as a plasmon. The lowest zero that is sharp, or has little loss, is the plasmon at 14.26 eV.", "The mean ε₂ of the transitions between bands is already over 1 at 0.3 eV, the lowest energy that is looked at, so no onset is given. A clear window, in which it stays under 1 just above the plasmon, is looked for only where the plasmon lies under 5 eV.", "At 633 nm, depending on the polarisation, it reflects 57% across c and 65% along c, a contrast of 8 points.", "The absorption of a small sphere of it in water has no strong, clear peak between 0.5 and 5 eV, but rises to 49 μm² per μm³ by 5 eV. The sphere's plasmon needs ε₁ near −3.5 and a small ε₂.", "From 2.93 eV to 3.66 eV, ε₁ is negative for one polarisation and positive for another, and that is the widest of several such stretches. But to count as hyperbolic it has to be larger in size than ε₂ in both, and no such range is 0.05 eV wide. Within that stretch it comes nearest at 3.41 eV, where ε is −1.5 + 15i across c and 1.4 + 14i along c."]}, "run_times": {"this_property": ["r²SCAN single point with independent-particle optics (4 atoms, 810 k-points, 405-point k-mesh for the optics, 67 bands, k·p interpolation between the k-points): 51 s on 4 vCPUs (Intel Xeon)."]}}